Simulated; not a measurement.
{"formula": "C15H15NO8", "space_group": "P-1", "property": "point defect", "of": {"defect": "N vacancy"}, "method": {"name": "DD-RSH-CAM supercell at one k-point, with the atoms held where r²SCAN+rVV10 left them after a search in PBEsol, and corrected for its size", "program": "VASP 6.6.1, with our DFT code for the band gap and the permittivities, and pydefect 0.10.1 for the correction", "known_error": "Seven anion vacancies' levels were 0.2 eV from measured ones on average."}, "notes": ["Charges from +3 to −1 were calculated, in a supercell of 156 atoms whose images lie 9.1 Å apart. There, at one mean-value k-point, away from Γ, VASP relaxed 15 defect structures with PBEsol, and then, with r²SCAN+rVV10, the best at each charge that the defect held. A relaxation stops, often at its first step in the second functional, once it is predicted to gain under 4 meV more in the first or 8 meV in the second, and that gain is counted. One that runs out of steps may have up to 50 meV left. The size correction (after Kumagai and Oba) uses a static permittivity of 2.9 to 3.7 by axis.", "Only the nearest neighbours are listed, so longer bonds may be left out.", "The remaining notes are on the crystal's structure and ground state.", "In a crystal of molecules, the gap in r²SCAN+rVV10 was typically 35 to 45% narrower than by G₀W₀ in our tests."], "caution": "Some of these results are doubtful; see the notes after them.", "values": {"host_band_gap_eV": 5.35, "stable_charges": [0, -1], "transition_levels": [{"charges": "0/-1", "above_valence_band_eV": 4.53, "below_conduction_band_eV": 0.83}]}, "structure": {"cell": {"a": 7.743, "b": 7.926, "c": 13.184, "alpha": 75.27, "beta": 75.21, "gamma": 70.94}, "sites": [["C", "2i", 0.0392, 0.0692, 0.2931], ["C", "2i", 0.0874, 0.9782, 0.1975], ["C", "2i", 0.1071, 0.752, 0.888], ["C", "2i", 0.1365, 0.6329, 0.9923], ["C", "2i", 0.144, 0.5341, 0.656], ["C", "2i", 0.1679, 0.8227, 0.6895], ["C", "2i", 0.171, 0.4119, 0.5912], ["C", "2i", 0.2009, 0.6928, 0.6156], ["C", "2i", 0.2184, 0.7198, 0.7949], ["C", "2i", 0.2546, 0.4504, 0.4848], ["C", "2i", 0.2828, 0.7288, 0.5079], ["C", "2i", 0.2948, 0.8836, 0.1625], ["C", "2i", 0.31, 0.6078, 0.4416], ["C", "2i", 0.3314, 0.3818, 0.0843], ["C", "2i", 0.3964, 0.1269, 0.8454], ["H", "2i", 0.0203, 0.7892, 0.1594], ["H", "2i", 0.0704, 0.9664, 0.3637], ["H", "2i", 0.0786, 0.5055, 0.7394], ["H", "2i", 0.1262, 0.1598, 0.2794], ["H", "2i", 0.1284, 0.2889, 0.6227], ["H", "2i", 0.2239, 0.3116, 0.1141], ["H", "2i", 0.253, 0.9169, 0.6521], ["H", "2i", 0.3259, 0.8522, 0.4758], ["H", "2i", 0.3444, 0.6086, 0.7965], ["H", "2i", 0.3328, 0.4572, 0.1422], ["H", "2i", 0.3252, 0.0688, 0.8082], ["H", "2i", 0.3762, 0.6321, 0.3585], ["H", "2i", 0.356, 0.2746, 0.8244], ["H", "2i", 0.3665, 0.0867, 0.9321], ["H", "2i", 0.4665, 0.2875, 0.0635], ["O", "2i", 0.0198, 0.649, 0.0742], ["O", "2i", 0.0164, 0.1422, 0.7825], ["O", "2i", 0.0535, 0.111, 0.101], ["O", "2i", 0.2399, 0.1785, 0.4592], ["O", "2i", 0.2967, 0.5052, 0.9857], ["O", "2i", 0.3447, 0.7684, 0.108], ["O", "2i", 0.3636, 0.3502, 0.3243], ["O", "2i", 0.4069, 0.9457, 0.1948], ["N", "2i", 0.288, 0.3178, 0.4182]], "relaxed_in": "r²SCAN+rVV10", "starting_structure": "a measured one from the Crystallography Open Database"}, "ground_state": {"method": "r²SCAN+rVV10", "program": "our DFT code", "energy_above_hull_meV_per_atom": 325, "magnetic_order": "none"}, "notes_on_the_results": {"notes": ["VASP then ran DD-RSH-CAM on three of the defect's structures and on the perfect cell, with the atoms held. Those are the states that were stable in r²SCAN or might become so, and the hybrid hasn't tested any other charge. The valence-band top is the perfect cell's highest level, moved by r²SCAN's step from its k-point to the true top, and the gap of 5.4 eV is DD-RSH-CAM's by our DFT code. DD-RSH-CAM's share of exact exchange falls from 100% at short range to 37% at long range, which is the inverse of the crystal's electronic permittivity, and is half way between at 0.4 Å.", "As the Fermi level rises through the gap, the defect's charge goes from 0 to −1. (0/−1) lies 4.53 eV above the valence-band top and 0.83 eV below the conduction-band bottom. No positive state was found to be stable in the gap (though the crossing (+1/0) lies only 0.28 eV inside the valence band).", "Counting from the valence-band top, the study from r²SCAN+rVV10's energies, in HSE06's gap of 3.3 eV, has (0/−1) at 2.92 eV. That puts (0/−1) 0.35 eV below HSE06's conduction-band bottom.", "At a charge of 0, with one unpaired electron and 60% of the atoms' spin on one O, one O atom nearby moves 1.0 Å, into the empty site, and then has 1 O at 1.34 Å and 1 C at 1.39 Å. At a charge of −1, one O atom nearby moves 1.1 Å, into the empty site, and then has 1 C at 1.35 Å and 1 O at 1.44 Å.", "At a charge of +1, DD-RSH-CAM leaves a force of 2.7 eV/Å, net of any in the perfect cell, on an atom of a localised state that misses being stable by 0.28 eV, so that state might gain up to some tenths of an eV by relaxing.", "In the study in r²SCAN, the last electron at a charge of −1 is bound hardly more deeply, if at all, than one that traps itself in the perfect crystal, which gains perhaps 0.28 eV with its self-interaction avoided. So it may belong or pass to the host, and that charge may not be stable. In our tests on nine oxides of Zn, Cd or main-group metals, DD-RSH-CAM's gap was always wider than the measured one, by 0.7 eV on average. So this gap may be too wide, and levels may lie nearer one edge or both than is given."]}, "run_times": {"this_property": ["Our DFT code, r²SCAN DFPT permittivity and Born charges with their ground state (78 atoms, 24 k-points, further k-points of its own for the field's response): 77 s on 16 vCPUs (Intel Xeon).", "Our DFT code, RPA@r²SCAN dielectric matrix at one q-point with its ground state (78 atoms, 1 k-point, 3,030 empty bands, 100 eV screening cutoff): 2.1 min on 16 vCPUs (Intel Xeon).", "Our DFT code, DD-RSH-CAM single point (78 atoms, 12 k-points): 3.0 min on 32 vCPUs (Intel Xeon).", "Our DFT code, DD-RSH-CAM's screened stand-in single point with band energies (78 atoms, 12 k-points, bands at 3 k-points): 5.2 min on 32 vCPUs (Intel Xeon).", "Our DFT code, r²SCAN single point, 2 runs (78 atoms): 13 s (18 k-points) and 26 s (75 k-points) on 16 vCPUs.", "Our DFT code, r²SCAN single point with band energies, 3 runs (78 atoms): from 31 s (18 k-points, bands at 60 k-points) to 48 s (18 k-points, bands at 96 k-points) on 16 vCPUs (Intel Xeon), summing to 2.0 min.", "Our DFT code, HSE06 single point with band energies (78 atoms, 12 k-points, bands at 3 k-points): 6.3 min on 32 vCPUs (Intel Xeon).", "Our DFT code, r²SCAN DFPT Γ-point phonons, permittivity and Born charges with their ground state (78 atoms, 24 k-points, further k-points of its own for the field's response): 11 min on 16 vCPUs (Intel Xeon).", "pydefect, finite-size charge corrections, 16 runs: 2 to 5 s each on 4 vCPUs, summing to 56 s.", "Its runs, timed or not, include those on the perfect crystal, and the semilocal search for the defect's structures."]}}